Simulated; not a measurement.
{"series": "Pt in the voids of amorphous equal alloys of Ta", "what_changes": "the other metal", "about": "These values are gathered from the members' own records, and the series may have further members that aren't given here. A pair of members is compared in the methods that have both. The methods disagree on it if two put it in opposite orders, each by more than any stated margin, and it's otherwise too close to tell if one is within that margin. Signs are counted likewise. A percentage is null where the mean size is within the margin. Agreement between methods doesn't show that they're right.", "quantities": [{"quantity": "the mean solution energy of an extra atom that was put into a void, against its element, in eV", "methods_and_checks": ["Plane-wave PAW DFT, on paths that a learned potential proposed, in cells of 100 to 120 atoms that learned potentials quenched. The other methods are single points on them, and PBEsol's and RPBE's are scaled to their own volumes. This missed its check. In 16 scored cases in glasses of metals alone, the main method's mean barrier was on average 48% from the measured activation energy of diffusion (Hahn et al., 1987; Dörner and Mehrer, 1991; Sharma et al., 1994; Faupel et al., 2003; Rigoni et al., 2024), and too low in all, where our mark was 20%. So these single hops' barriers and rates shouldn't be taken for those of long-range diffusion. Changes between guests in one glass were off by a mean of 0.18 eV, or 65% of their measured size, and 8 of the 8 over 0.3 eV had the right sign. Ag's mean barrier in CuZr was 32% over a doubtful measurement that we had set aside beforehand. No solution energy was checked. Sites differ, so in nitrides and carbides a case's mean solution energy has a standard error of about 0.24 eV (34% of its typical size), and its mean barrier one of 0.23 eV (18%). In other hosts those are 0.16 eV (26%) and 0.18 eV (16%)."], "members": [{"member": "amorphous Co₅₀Ta₅₀"}, {"member": "amorphous Ni₅₀Ta₅₀", "note": "In 5 of 6 places it took a host atom's site.", "r²SCAN": -0.9, "PBEsol": -0.82, "RPBE": -0.81}, {"member": "amorphous Ru₅₀Ta₅₀", "note": "In 3 of 6 places it took a host atom's site.", "r²SCAN": -0.52, "PBEsol": -0.49, "RPBE": -0.49}]}, {"quantity": "the mean barrier of the lowest single hop that was found from where it came to rest, in eV", "methods_and_checks": ["Plane-wave PAW DFT, on paths that a learned potential proposed, in cells of 100 to 120 atoms that learned potentials quenched. The other methods are single points on them, and PBEsol's and RPBE's are scaled to their own volumes. This missed its check. In 16 scored cases in glasses of metals alone, the main method's mean barrier was on average 48% from the measured activation energy of diffusion (Hahn et al., 1987; Dörner and Mehrer, 1991; Sharma et al., 1994; Faupel et al., 2003; Rigoni et al., 2024), and too low in all, where our mark was 20%. So these single hops' barriers and rates shouldn't be taken for those of long-range diffusion. Changes between guests in one glass were off by a mean of 0.18 eV, or 65% of their measured size, and 8 of the 8 over 0.3 eV had the right sign. Ag's mean barrier in CuZr was 32% over a doubtful measurement that we had set aside beforehand. No solution energy was checked. Sites differ, so in nitrides and carbides a case's mean solution energy has a standard error of about 0.24 eV (34% of its typical size), and its mean barrier one of 0.23 eV (18%). In other hosts those are 0.16 eV (26%) and 0.18 eV (16%)."], "members": [{"member": "amorphous Co₅₀Ta₅₀"}, {"member": "amorphous Ni₅₀Ta₅₀", "note": "In 5 of 6 places it took a host atom's site.", "PBEsol": 2.11, "RPBE": 1.87}, {"member": "amorphous Ru₅₀Ta₅₀", "note": "In 3 of 6 places it took a host atom's site.", "r²SCAN": 1.33, "PBEsol": 1.35, "RPBE": 1.25}]}, {"quantity": "the mean energy at that hop's top, against the guest's element, in eV", "methods_and_checks": ["Plane-wave PAW DFT, on paths that a learned potential proposed, in cells of 100 to 120 atoms that learned potentials quenched. The other methods are single points on them, and PBEsol's and RPBE's are scaled to their own volumes. This missed its check. In 16 scored cases in glasses of metals alone, the main method's mean barrier was on average 48% from the measured activation energy of diffusion (Hahn et al., 1987; Dörner and Mehrer, 1991; Sharma et al., 1994; Faupel et al., 2003; Rigoni et al., 2024), and too low in all, where our mark was 20%. So these single hops' barriers and rates shouldn't be taken for those of long-range diffusion. Changes between guests in one glass were off by a mean of 0.18 eV, or 65% of their measured size, and 8 of the 8 over 0.3 eV had the right sign. Ag's mean barrier in CuZr was 32% over a doubtful measurement that we had set aside beforehand. No solution energy was checked. Sites differ, so in nitrides and carbides a case's mean solution energy has a standard error of about 0.24 eV (34% of its typical size), and its mean barrier one of 0.23 eV (18%). In other hosts those are 0.16 eV (26%) and 0.18 eV (16%)."]}]}